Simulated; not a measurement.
{"formula": "LaMgB3O7", "space_group": "Cmme", "property": "Seebeck coefficient against doping and temperature", "of": {"carriers": "holes"}, "method": {"name": "Boltzmann equation at a constant relaxation time, on r²SCAN's bands with spin–orbit coupling", "program": "The DFT code and BoltzTraP2 26.3.1", "known_error": "In our only tests with gaps over 1 eV in r²SCAN, on three oxides and TiCoSb, whose gaps reach 2.2 eV, it fell short of all 14 measured coefficients, typically by a third."}, "notes": ["BoltzTraP2 interpolated the bands from 95 k-points that symmetry leaves distinct, and misses further points near the edges by about 2 meV.", "Each mass is that of one parabolic band with as many holes and the same conductivity or Seebeck coefficient.", "The values without an axis are for grains of all orientations side by side.", "While one sign of carrier conducts, the coefficient depends on how the relaxation time changes with energy, and not on its length. The second set of values has scattering in proportion to the density of states, which in doped crystals missed measurements by more, nearly always falling short, and sometimes had the wrong sign.", "Doping only moves the Fermi level in the static crystal's bands, which is crude at 10²¹ per cm³. Phonon drag and polarons are left out, and whether the crystal can be so doped or so heated isn't calculated.", "The remaining notes are on the crystal's structure and ground state.", "The gap in r²SCAN is typically 20 to 30% too narrow, by our tests."], "caution": "Some of these results are doubtful; see the notes after them.", "structure": {"cell": {"a": 8.055, "b": 11.858, "c": 4.594}, "sites": [["La", "4e", 0.25, 0.25, 0], ["Mg", "4c", 0, 0, 0], ["B", "4b", 0.25, 0, 0.5], ["B", "8m", 0, 0.135, 0.4589], ["O", "4g", 0, 0.25, 0.3239], ["O", "8m", 0, 0.1385, 0.7629], ["O", "16o", 0.1476, 0.0755, 0.3158]], "relaxed_in": "r²SCAN", "starting_structure": "a guess, made by putting other elements into another crystal's structure, and relaxing or resizing it with learned potentials"}, "values": {"net_doping_per_cm3": [1e+18, 1e+19, 1e+20, 1e+21], "seebeck_coefficient_microvolt_per_K": {"300 K": [749, 551, 354, 170], "600 K": [846, 648, 450, 256], "900 K": [893, 695, 497, 300]}, "seebeck_coefficient_with_scattering_by_density_of_states_microvolt_per_K": {"300 K": [679, 481, 284, 101], "600 K": [791, 592, 395, 206], "900 K": [861, 663, 465, 272]}, "seebeck_coefficient_by_axis_microvolt_per_K": {"a": {"300 K": [791, 593, 395, 204], "600 K": [884, 685, 487, 292], "900 K": [924, 726, 528, 330]}, "b": {"300 K": [725, 527, 330, 146], "600 K": [812, 614, 416, 221], "900 K": [857, 659, 461, 264]}, "c": {"300 K": [760, 562, 364, 179], "600 K": [847, 649, 451, 256], "900 K": [889, 691, 493, 296]}}, "conductivity_over_relaxation_time_1e18_per_ohm_m_s": {"300 K": [0.0058, 0.058, 0.57, 5.0], "600 K": [0.0036, 0.035, 0.35, 3.3], "900 K": [0.0028, 0.028, 0.28, 2.7]}, "conductivity_over_relaxation_time_by_axis_1e18_per_ohm_m_s": {"a": {"300 K": [0.0051, 0.051, 0.51, 5.0], "600 K": [0.0043, 0.043, 0.42, 4.2], "900 K": [0.0039, 0.039, 0.39, 3.9]}, "b": {"300 K": [0.01, 0.1, 0.98, 7.8], "600 K": [0.0049, 0.049, 0.48, 4.4], "900 K": [0.0032, 0.032, 0.32, 3.0]}, "c": {"300 K": [0.0023, 0.023, 0.23, 2.1], "600 K": [0.0015, 0.015, 0.15, 1.4], "900 K": [0.0011, 0.011, 0.11, 1.1]}}, "fermi_level_below_the_valence_band_top_eV": {"300 K": [-0.17, -0.11, -0.05, 0.02], "600 K": [-0.4, -0.28, -0.16, -0.04], "900 K": [-0.65, -0.47, -0.29, -0.11]}, "conductivity_mass_in_electron_masses": {"300 K": [4.8, 4.8, 4.9, 5.7], "600 K": [7.9, 7.9, 8.0, 8.5], "900 K": [10, 10, 10, 11]}, "seebeck_mass_in_electron_masses": {"300 K": [7.2, 7.2, 7.3, 7.4], "600 K": [7.6, 7.7, 7.7, 7.7], "900 K": [7.4, 7.4, 7.4, 7.3]}, "highest_power_factor_over_relaxation_time_1e10_W_per_m_K2_s": {"300 K": 14, "600 K": 22, "900 K": 24}, "doping_at_that_power_factor_per_cm3": {"300 K": 1e+21, "600 K": 1e+21, "900 K": 1e+21}, "seebeck_coefficient_at_that_power_factor_microvolt_per_K": {"300 K": 170, "600 K": 256, "900 K": 300}, "gap_of_these_bands_eV": 4.92}, "ground_state": {"method": "r²SCAN", "program": "dft", "energy_above_hull_meV_per_atom": 1, "magnetic_order": "none"}, "notes_on_the_results": {"notes": ["The bands have a gap of 4.92 eV, against a gap of 4.93 eV without spin–orbit coupling. r²SCAN puts empty f bands too low and filled ones too high, so these results would be unreliable if the narrow f bands of La lay near a band edge, which this calculation doesn't tell.", "Within 0.3 eV of their top, the valence bands have maxima at Γ (one valley), at the zone-boundary point k = (0, 1, 0) (one valley, 0.01 eV lower), at Γ (one valley, 0.04 eV lower), at the zone-boundary point k = (0, 0, 0.5) (one valley, 0.10 eV lower) and further off at other points. Here k is in the reciprocal axes of the conventional cell. Valleys with a barrier of under 15 meV between them count as one.", "The highest power factor is sought among the dopings of 10¹⁷ to 10²¹ per cm³ that give the coefficient the carriers' own sign, and leave the Fermi level within 0.5 eV of the gap. At 300, 600 and 900 K it is still rising at one of those limits."]}, "run_times": {"this_property": ["r²SCAN+SOC single point with band energies, 2 runs (24 atoms, 54 k-points): 20 s (bands at 42 k-points) and 35 s (bands at 81 k-points) on 16 vCPUs (AMD EPYC).", "BoltzTraP2, band interpolation and Boltzmann transport (24 atoms, 28 bands, 95 irreducible k-points): 7 s on 4 vCPUs (Intel Xeon).", "BoltzTraP2, band interpolation and search for valleys (24 atoms, 28 bands, 95 irreducible k-points): 2 s on 4 vCPUs (Intel Xeon).", "Together these used 15 vCPU-minutes."]}}